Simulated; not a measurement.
{"formula": "Ta3NbS6", "space_group": "P6_322", "property": "electric field gradients and quadrupole couplings", "method": {"name": "r²SCAN", "program": "dft", "known_error": "In our tests on 74 crystals, none a known magnet or with a U, 83 quadrupole couplings lay typically 10% from the measured ones, but small ones can be far off, and in four salts with nearly degenerate d orbitals Fe's Mössbauer splittings were mostly 1.6 to 3 times too large."}, "notes": ["The gradients are for atoms at rest. Vzz is the tensor's principal value of largest size. A coupling is the size of eQVzz/h, for the isotope's tabulated quadrupole moment Q (Stone, IAEA, INDC(NDS)-0833, 2021). A site's number counts its element's sites in the structure's order.", "Spin–orbit coupling is left out, which can move the gradients at and beside Ta. In our tests it moved some heavy elements' by next to nothing, and Bi's in Bi₂Se₃ by over half.", "The gradients are those of the magnetic state, whose order, uneven filling of the orbitals or slight distortion can give a site a gradient or an asymmetry that the structure's symmetry forbids. Where it makes a site's atoms differ, the largest is given. An NQR line leaves out the hyperfine field of that order, which would split it.", "The remaining notes are on the crystal's structure and ground state.", "r²SCAN can choose the wrong magnetic order, or give one to a crystal that really has none."], "caution": "The crystal's structure or ground state is in some doubt; see the notes after the results.", "values": {"sites": {"Ta1": {"Vzz_1e21_V_per_m2": -8.72, "asymmetry": 0.0, "isotope": "181Ta", "quadrupole_coupling_size_MHz": 668, "highest_NQR_line_MHz": 143}, "Ta2": {"Vzz_1e21_V_per_m2": -8.64, "asymmetry": 0.0, "isotope": "181Ta", "quadrupole_coupling_size_MHz": 662, "highest_NQR_line_MHz": 142}, "Nb": {"Vzz_1e21_V_per_m2": 0.39, "asymmetry": 0.0, "Vzz_axis": "along c", "isotope": "93Nb", "quadrupole_coupling_size_MHz": 2.99, "highest_NQR_line_MHz": 0.499}, "S": {"Vzz_1e21_V_per_m2": 2.11, "asymmetry": 0.17, "isotope": "33S", "quadrupole_coupling_size_MHz": 3.53, "highest_NQR_line_MHz": 1.78}}}, "structure": {"cell": {"a": 5.774, "c": 12.749}, "sites": [["Ta", "2a", 0, 0, 0], ["Ta", "4f", "1/3", "2/3", 0.5015], ["Nb", "2c", "1/3", "2/3", 0.25], ["S", "12i", 0.0002, 0.3318, 0.8772]], "relaxed_in": "r²SCAN", "starting_structure": "a calculated one from the Open Quantum Materials Database"}, "ground_state": {"method": "r²SCAN", "program": "dft", "energy_above_hull_meV_per_atom": 0, "magnetic_order": "antiferromagnetic"}, "notes_on_the_results": {"notes": ["By Löwdin's projections, Nb's d orbitals hold 4.10 electrons, and dxy + dx²−y² − (dxz + dyz)/2 − dz² is +0.19, with z along the axis of Vzz. These counts move charge from anions to cations, so they compare only between sites with like neighbours, and to about 0.03 electron. A positive imbalance makes Vzz more positive, but uneven p orbitals, which aren't counted, often outweigh it.", "The remaining notes are on the crystal's structure and ground state.", "Calculated moments can open a gap as narrow as this crystal's in one that is really a metal, as r²SCAN's do in TaSe₂, though a real gap may also be wider."]}, "run_times": {"this_property": ["r²SCAN single point with electric field gradients (20 atoms, 147 k-points, spin-polarised): 34 s on 16 vCPUs (AMD EPYC).", "r²SCAN single point (20 atoms, 147 k-points, spin-polarised): 43 s on 16 vCPUs (Intel Xeon).", "Together these used 21 vCPU-minutes."]}}